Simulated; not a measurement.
{"formula": "Rb6I5Cl", "space_group": "C2/m", "property": "relaxed structure and formation energy", "method": {"name": "r²SCAN+rVV10", "program": "our DFT code"}, "notes": ["A learned potential took the relaxation's first steps, and DFT finished it. No distortion of lower symmetry was looked for, except any that an order of spins or orbitals brings, so the crystal may be unstable against one.", "The values with spin–orbit coupling rest on a further run, with no atom moved. All the others leave it out. In our tests on six compounds, our DFT code and VASP differed by 0.01 eV per atom on average in the coupling's effect on the formation energy.", "The hull is built from a list of measured and predicted phases of these elements, in the same method. Most of those were relaxed by a learned potential and then loosely by DFT, which in a few left the potential's cell as it was.", "A label such as Rb1 counts that element's sites, in the structure's order.", "The formation energy is relative to bcc Rb, solid I₂ and Cl₂ molecules.", "Our list of phases has no other structure of this formula, so none was compared.", "The gap of a halide in r²SCAN+rVV10 is typically 25 to 35% too narrow, by our tests.", "With spin–orbit coupling a gap in r²SCAN+rVV10 is usually too narrow, so it needn't be nearer the real one than the gap without."], "values": {"formation_energy_eV_per_atom": -1.794, "energy_above_hull_meV_per_atom": 12, "cohesive_energy_eV_per_atom": 2.92, "band_gap_eV": 4.4, "gap_is_direct": true, "least_direct_gap_eV": 4.4, "density_g_per_cm3": 3.54, "volume_Å3_per_atom": 46.25, "magnetic_order": "none", "formation_energy_with_spin_orbit_eV_per_atom": -1.782, "band_gap_with_spin_orbit_eV": 4.1, "least_direct_gap_with_spin_orbit_eV": 4.1, "dimensions_of_bonding": 3, "is_polar": false, "nearest_neighbours_Å": {"Rb–Cl": 3.39, "Rb–I": 3.59}, "neighbours": {"Rb1": "1 Cl at 3.42 Å and 5 I (2 at 3.61, 2 at 3.63 and 1 at 3.77 Å) [RbClI₅ octahedron, angles 87 to 93°]", "Rb2": "1 Cl at 3.39 Å and 5 I at 3.59 to 3.71 Å [RbClI₅ octahedron, angles 86 to 94°]", "I1": "6 Rb (4 at 3.59 and 2 at 3.77 Å)", "I2": "6 Rb (2 at 3.59, 2 at 3.63 and 2 at 3.71 Å)", "I3": "6 Rb (4 at 3.61 and 2 at 3.62 Å)", "Cl": "6 Rb (4 at 3.39 and 2 at 3.42 Å)"}, "lowest_mixture_of_other_formulas": [{"formula": "RbI", "space_group": "Fm-3m", "share_of_atoms": 0.833, "formation_energy_eV_per_atom": -1.71, "structure_is_from": "the Materials Project"}, {"formula": "RbCl", "space_group": "Pm-3m", "share_of_atoms": 0.167, "formation_energy_eV_per_atom": -2.282, "structure_is_from": "the Materials Project"}], "energy_above_that_mixture_meV_per_atom": 12}, "structure": {"cell": {"a": 8.802, "b": 15.229, "c": 8.788, "beta": 109.56}, "sites": [["Rb", "4i", 0.2672, 0, 0.7426], ["Rb", "8j", 0.2361, 0.3427, 0.7379], ["I", "2a", 0, 0, 0], ["I", "4g", 0, 0.3267, 0], ["I", "4h", 0, 0.1654, 0.5], ["Cl", "2d", 0, 0.5, 0.5]], "relaxed_in": "r²SCAN+rVV10", "before_relaxation": {"source": "a calculated one from the Alexandria database", "space_group": "C2/m", "cell": {"a": 9, "b": 15.595, "c": 9.032, "beta": 109.49}, "sites": [["Rb", "4i", 0.2646, 0, 0.7389], ["Rb", "8j", 0.2374, 0.342, 0.7388], ["I", "2a", 0, 0, 0], ["I", "4g", 0, 0.3296, 0], ["I", "4h", 0, 0.1662, 0.5], ["Cl", "2d", 0, 0.5, 0.5]]}}, "notes_on_the_results": {"notes": ["The RbCl in the mixture lies 5 meV per atom below its usual form, which is in space group Fm-3m (COD 9009736).", "The relaxed crystal is itself among the listed phases, one from Alexandria.", "No moments survive from a start with parallel spins.", "The band gap is direct, at Γ."], "on_the_method": {"known_error": "On compounds with a large volume per atom in our tests, it missed measured formation enthalpies by 0.06 eV per atom and volumes by 1.7% on average. Its competing phases and elements may have used any of our builds. Put on one zero, their energies agreed within 0.13 meV per atom in nine of ten, but about one magnetic run in fifty ended in another state."}}, "run_times": {"relaxation_and_ground_state": ["The learned potential PET-MAD, first guess at the structure, which DFT may not use (12 atoms): 12 s on 4 vCPUs (AMD EPYC).", "Our DFT code, r²SCAN+rVV10 single point (12 atoms, 3×3×3 k-mesh, spin-polarised): 10 s on 16 vCPUs (Intel Xeon).", "Our DFT code, r²SCAN+rVV10 single point (12 atoms, 18 k-points): 11 s on 4 vCPUs (Intel Xeon).", "Our DFT code, r²SCAN+rVV10 relaxation, 2 runs (12 atoms): 10 s (3×3×3 k-mesh, 5 steps) and 17 s (80 k-points, 2 steps) on 16 vCPUs (Intel Xeon).", "Our DFT code, r²SCAN+rVV10 single point with band energies (12 atoms, 3×3×3 k-mesh, bands at 52 k-points): 9 s on 16 vCPUs (AMD EPYC).", "Our DFT code, r²SCAN+rVV10 single point with band energies (12 atoms, 3×3×3 k-mesh, bands at 5 k-points): 14 s on 4 vCPUs (Intel Xeon).", "Our DFT code, r²SCAN+rVV10+SOC single point with band energies, 2 runs (12 atoms, 18 k-points): 8 s (bands at 9 k-points) and 18 s (with a search for the band edges over many further k-points) on 16 vCPUs.", "Together these used 22 vCPU-minutes."]}}